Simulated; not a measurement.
{"formula": "Sr2ZnSn3", "space_group": "Cm", "property": "electric field gradients and quadrupole couplings", "method": {"name": "r²SCAN", "program": "dft", "known_error": "In our tests on 74 crystals, 83 quadrupole couplings of various elements lay typically 10% from the measured ones, and within 25% four times in five, though small ones can be far off."}, "notes": ["The gradients are for atoms at rest. Vzz is the tensor's principal value of largest size. A coupling is the size of eQVzz/h, for the isotope's tabulated quadrupole moment Q (Stone, IAEA, INDC(NDS)-0833, 2021). A site's number counts its element's sites in the structure's order.", "Spin–orbit coupling is left out, which can move the gradients at and beside Sn. In our tests it moved some heavy elements' by next to nothing, and Bi's in Bi₂Se₃ by over half."], "caution": "Some of these results are doubtful; see the notes after them.", "values": {"sites": {"Sr1": {"Vzz_1e21_V_per_m2": -2.21, "asymmetry": 0.89, "isotope": "87Sr", "quadrupole_coupling_size_MHz": 16.3, "highest_NQR_line_MHz": 2.53}, "Sr2": {"Vzz_1e21_V_per_m2": -2.09, "asymmetry": 0.13, "isotope": "87Sr", "quadrupole_coupling_size_MHz": 15.4, "highest_NQR_line_MHz": 2.56}, "Zn": {"Vzz_1e21_V_per_m2": 6.65, "asymmetry": 0.19, "Vzz_axis": "at 76° to its shortest bond (to Sn)", "isotope": "67Zn", "quadrupole_coupling_size_MHz": 19.6, "highest_NQR_line_MHz": 5.85}, "Sn1": {"Vzz_1e21_V_per_m2": -12.5, "asymmetry": 0.87}, "Sn2": {"Vzz_1e21_V_per_m2": 14.2, "asymmetry": 0.02}, "Sn3": {"Vzz_1e21_V_per_m2": -9.6, "asymmetry": 0.18}}}, "structure": {"cell": {"a": 12.696, "b": 4.645, "c": 8.009, "beta": 129.12}, "sites": [["Sr", "2a", 0, 0, 0], ["Sr", "2a", 0.4886, 0, 0.4774], ["Zn", "2a", 0.2223, 0, 0.5418], ["Sn", "2a", 0.2787, 0, 0.9189], ["Sn", "2a", 0.7653, 0, 0.4418], ["Sn", "2a", 0.6946, 0, 0.0211]], "relaxed_in": "r²SCAN", "starting_structure": "a calculated one from the Alexandria database"}, "ground_state": {"method": "r²SCAN", "program": "dft", "energy_above_hull_meV_per_atom": 50, "magnetic_order": "none"}, "notes_on_the_results": {"notes": ["At Sr1, Sr2, Sn1, Sn2 and Sn3, a coarser mesh of k-points may change the gradient by up to a quarter, or by 0.04 × 10²¹ V/m² where it is small.", "Where the asymmetry is near 1, Vzz's sign and axis say little.", "The remaining notes are on the crystal's structure and ground state.", "The crystal's relaxation moved far from the starting structure."]}, "run_times": {"this_property": ["r²SCAN single point with electric field gradients, 2 runs (6 atoms): 26 s (1,080 k-points) and 78 s (2,268 k-points) on 16 vCPUs (Intel Xeon)."]}}